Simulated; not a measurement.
{"formula": "InOBr", "space_group": "Pmmn", "property": "Seebeck coefficient against doping and temperature", "of": {"carriers": "holes"}, "method": {"name": "Boltzmann equation at a constant relaxation time, on HSE06's bands with spin–orbit coupling, as our own script fitted them to its levels and r²SCAN's", "program": "The DFT code and BoltzTraP2 26.3.1", "known_error": "In our only tests with gaps over 1 eV in r²SCAN, on three oxides and TiCoSb, whose gaps reach 2.2 eV, it fell short of all 14 measured coefficients, typically by a third. Our checks add no k-points between the lines that a note describes, so a value can occasionally be off by several times what they show, above all where many bands cross near an edge, as in a supercell."}, "notes": ["Each mass is that of one parabolic band with as many holes and the same conductivity or Seebeck coefficient.", "The values without an axis are for grains of all orientations side by side.", "While one sign of carrier conducts, the coefficient depends on how the relaxation time changes with energy, and not on its length. The second set of values has scattering in proportion to the density of states, which in doped crystals missed measurements by more, nearly always falling short, and sometimes had the wrong sign.", "Doping only moves the Fermi level in the static crystal's bands, which is crude at 10²¹ per cm³. Phonon drag and polarons are left out, and whether the crystal can be so doped or so heated isn't calculated.", "The remaining notes are on the crystal's structure and ground state.", "The gap in r²SCAN+rVV10 is typically 20 to 30% too narrow, by our tests."], "structure": {"origin_choice": 2, "cell": {"a": 3.632, "b": 4.054, "c": 8.655}, "sites": [["In", "2a", 0.25, 0.25, 0.1145], ["O", "2b", 0.25, 0.75, 0.0379], ["Br", "2b", 0.25, 0.75, 0.66]], "relaxed_in": "r²SCAN+rVV10", "starting_structure": "a calculated one from the Materials Project"}, "values": {"net_doping_per_cm3": [1e+18, 1e+19, 1e+20, 1e+21], "seebeck_coefficient_microvolt_per_K": {"300 K": [578, 382, 202, 85], "600 K": [704, 506, 313, 150], "900 K": [772, 574, 377, 194]}, "seebeck_coefficient_with_scattering_by_density_of_states_microvolt_per_K": {"300 K": [495, 300, 127, -3], "600 K": [606, 408, 216, 55], "900 K": [676, 478, 282, 105]}, "seebeck_coefficient_by_axis_microvolt_per_K": {"a": {"300 K": [582, 386, 204, 78], "600 K": [699, 501, 307, 139], "900 K": [762, 564, 367, 182]}, "b": {"300 K": [576, 383, 235, 211], "600 K": [824, 626, 434, 244], "900 K": [860, 662, 463, 262]}, "c": {"300 K": [557, 360, 174, 8], "600 K": [642, 444, 248, 67], "900 K": [708, 510, 313, 135]}}, "conductivity_over_relaxation_time_1e18_per_ohm_m_s": {"300 K": [0.032, 0.32, 3.1, 24], "600 K": [0.025, 0.25, 2.4, 20], "900 K": [0.019, 0.19, 1.9, 16]}, "conductivity_over_relaxation_time_by_axis_1e18_per_ohm_m_s": {"a": {"300 K": [0.079, 0.79, 7.8, 61], "600 K": [0.061, 0.61, 6.0, 47], "900 K": [0.045, 0.45, 4.4, 38]}, "b": {"300 K": [0.0045, 0.044, 0.39, 6.3], "600 K": [0.0064, 0.065, 0.66, 8.5], "900 K": [0.008, 0.08, 0.81, 8.8]}, "c": {"300 K": [0.013, 0.13, 1.2, 5.2], "600 K": [0.0071, 0.07, 0.66, 3.5], "900 K": [0.0039, 0.039, 0.37, 2.5]}}, "fermi_level_below_the_valence_band_top_eV": {"300 K": [-0.1, -0.04, 0.03, 0.15], "600 K": [-0.28, -0.16, -0.04, 0.11], "900 K": [-0.49, -0.32, -0.13, 0.06]}, "conductivity_mass_in_electron_masses": {"300 K": [0.88, 0.88, 0.9, 1.2], "600 K": [1.1, 1.1, 1.2, 1.4], "900 K": [1.5, 1.5, 1.5, 1.7]}, "seebeck_mass_in_electron_masses": {"300 K": [1.9, 2.0, 2.1, 3.0], "600 K": [2.6, 2.6, 2.6, 3.0], "900 K": [2.9, 2.9, 2.9, 3.0]}, "highest_power_factor_over_relaxation_time_1e10_W_per_m_K2_s": {"300 K": 17, "600 K": 44, "900 K": 61}, "doping_at_that_power_factor_per_cm3": {"300 K": 1e+21, "600 K": 1e+21, "900 K": 1e+21}, "seebeck_coefficient_at_that_power_factor_microvolt_per_K": {"300 K": 85, "600 K": 150, "900 K": 194}, "with_a_coefficient_of_at_least_100_microvolt_per_K": {"highest_power_factor_over_relaxation_time_1e10_W_per_m_K2_s": {"300 K": 17}, "doping_at_that_power_factor_per_cm3": {"300 K": 6e+20}, "seebeck_coefficient_at_that_power_factor_microvolt_per_K": {"300 K": 100}}, "gap_of_these_bands_eV": 3.23}, "ground_state": {"method": "r²SCAN+rVV10", "program": "dft", "energy_above_hull_meV_per_atom": 0, "magnetic_order": "none"}, "notes_on_the_results": {"notes": ["The bands are r²SCAN's, corrected by a fit to HSE06's own levels at 56 k-points. Near the edges the fit misses a point that is left out of it by about 5 meV, on average.", "The bands have a gap of 3.23 eV, against a gap of 2.62 eV in r²SCAN with spin–orbit coupling.", "Within 0.3 eV of their top, the valence bands have maxima at the zone-boundary point k = (0, 0, 0.5) (one valley) and at a point near k = (0.36, 0, 0.27) (2 valleys, 0.17 eV lower). Here k is in the reciprocal axes of the conventional cell. Valleys with a barrier of under 15 meV between them count as one. Where two bands cross, the interpolation can make the crossing look like a valley.", "The sums count the calculated bands' states within 1.2 eV of the band edges, with BoltzTraP2's limit on the Fermi function's argument (fd._FD_XMAX) set to 60. For the second set, our script finds the mean squared velocity at each energy in bins of 0.005 meV, on up to eight randomly shifted k-meshes.", "BoltzTraP2 interpolated the bands from 637 k-points that symmetry leaves distinct, and misses further points near the edges by about 1 meV. The crystal's lattice planes lie up to 8.7 Å apart, so each k-point near a band edge was put on a line of 12 across the zone, at right angles to those planes. As a check, the sums were repeated with lines of half as many, and with a Fourier series that is smoother from one line to the next, each time with other random shifts. That changes the given tables of Seebeck coefficients and conductivities by 1% or less, with a coefficient's size taken as at least 86 μV/K and at most 500.", "The highest power factor is sought among the dopings of 10¹⁷ to 10²¹ per cm³ that give the coefficient the carriers' own sign, and leave the Fermi level within 0.5 eV of the gap. At 300, 600 and 900 K it is still rising at one of those limits. At 300 K its coefficient is under 100 μV/K in size, so the carriers' own conduction of heat would leave a poor thermoelectric."]}, "run_times": {"this_property": ["r²SCAN single point, 2 runs (6 atoms): 4 s (80 k-points) and 9 s (294 k-points) on 4 vCPUs (AMD EPYC).", "r²SCAN single point with band energies, 2 runs (6 atoms, 80 k-points): 7 s (bands at 19 k-points) and 8 s (bands at 101 k-points) on 4 vCPUs (AMD EPYC).", "r²SCAN+SOC single point with band energies, 4 runs (6 atoms, 80 k-points): from 8 s (bands at 64 k-points) to 15 s (bands at 156 k-points) on 16 vCPUs (AMD EPYC), summing to 44 s.", "r²SCAN+SOC single point with band energies, 2 runs (6 atoms, 80 k-points): 10 s (bands at 11 k-points) and 13 s (bands at 18 k-points) on 4 vCPUs (AMD EPYC).", "Gaussian-process model of a hybrid's correction to the bands, 3 runs: 1 to 2 s each on 4 vCPUs, summing to 4 s.", "HSE06+SOC single point with band energies, 2 runs (6 atoms, 75 k-points, light settings): 45 s (bands at 21 k-points) and 45 s (bands at 17 k-points) on 16 vCPUs (AMD EPYC).", "r²SCAN+SOC single point with band energies, 2 runs (6 atoms, 80 k-points): 9 s (bands at 171 k-points) and 12 s (bands at 172 k-points) on 16 vCPUs (Intel Xeon).", "BoltzTraP2, band interpolation and Boltzmann transport, 3 runs (6 atoms, 7 bands): from 12 s (426 irreducible k-points) to 14 s (637 irreducible k-points) on 4 vCPUs (AMD EPYC), summing to 39 s.", "BoltzTraP2, band interpolation and search for valleys (6 atoms, 7 bands, 300 irreducible k-points): 3 s on 4 vCPUs (AMD EPYC).", "Together these used 48 vCPU-minutes."]}}